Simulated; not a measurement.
{"material": "amorphous Sn₄₁Zn₃₄Ga₂₅ oxide", "family": "amorphous oxide semiconductors", "design": {"base": "Sn", "second": "Zn", "second_percent": 34, "third": "Ga", "third_percent": 25, "fourth": null, "fourth_percent": 0}, "nominal_atomic_percent": {"Ga": 9.86, "O": 60.55, "Sn": 16.17, "Zn": 13.41}, "method": "One cell of this glass, which learned potentials quenched from the melt and DFT then relaxed. One cell's values scatter about the glass's. Springs kept the hot anions from pairing. So fast a quench leaves more disorder than a real glass has, and the composition may really crystallise or unmix. VASP then calculated the cells in r²SCAN+rVV10 at one k-point, without spin. A learned potential proposes how the ions follow a strain or a field, and directions in which it slides are pinned. That can leave one cell's modulus a fifth too high. The moduli are Voigt's averages, an upper bound. Neighbours are counted within 1.32 times the cation's usual distance to its three nearest anions, and their means are over the cations. The mean bond length averages each kind of bond's median. The formation energy is from the elements' crystals and molecules, with no correction. The electrons' responses are plain r²SCAN's. The spectrum is of independent electrons on a finer mesh, with the empty bands raised by HSE06's shift. Tauc's line is fitted where α is 30,000 to 200,000 per cm, and no gap is given where it ends well below the cells' lowest transitions. The index is at 633 nm, from ε∞ in a finite field, with that spectrum's dispersion.", "check_against_measurements": {"summary": "Against measurements on dense films and bulk glasses of oxides and oxynitrides, this method's mean error, and its root-mean-square error in a change, were: density 1% low and 5% (45 cases); Young's modulus 18% low and 21% (29 cases); index 1% high and 3% (34 cases); dielectric constant κ 3% low and 37% (76 cases); Tauc gap 13% low and 23% (31 cases, and 1 with no value). Over amorphous materials of all sorts, they were 1% high and 2% for 50 bond lengths, and 1% high and 13% for 53 coordination numbers. No formation energy or thermal conductivity was compared.", "properties": {"density": {"bar": "met", "least_change_taken_as_resolved": "12%"}, "Young's modulus": {"bar": "missed, with an error in a change of 21% (23% among films), against a bar of 11% and 64% for predicting no change", "least_change_taken_as_resolved": "26%"}, "refractive index": {"bar": "missed, with an error in a change of 4.1% among films, against a bar of 3.5% and 19% for predicting no change", "least_change_taken_as_resolved": "7%"}, "dielectric constant κ": {"bar": "missed, with an error in a change of 37% (45% among films), against a bar of 15% and 90% for predicting no change", "least_change_taken_as_resolved": "57%"}, "mean bond length": {"bar": "missed, with an error in a change of 2.7% among films, against a bar of 2% and 22% for predicting no change", "least_change_taken_as_resolved": "4%"}, "mean coordination number": {"bar": "missed, with an error in a change of 13% (15% among films), against a bar of 10% and 69% for predicting no change", "least_change_taken_as_resolved": "17%"}}}, "atoms_in_the_cell": {"Ga": 10, "O": 60, "Sn": 16, "Zn": 13}, "density_g_per_cm3": 6.087, "youngs_modulus_gpa": 115.999, "mean_coordination": 5.179, "mean_bond_length_angstrom": 2.011, "formation_energy_ev_per_atom": -1.777, "bulk_modulus_gpa": 101.59, "shear_modulus_gpa": 44.285, "failures": [], "structure_from_the_learned_potential": {"cubic_cell_side_angstrom": 10.67, "positions_angstrom": {"Ga": [[4.922, 7.475, 2.711], [5.305, 4.769, 10.45], [0.188, 3.244, 0.191], [9.317, 7.535, 9.298], [4.247, 9.721, 7.556], [5.693, 4.479, 6.451], [6.979, 1.776, 6.754], [7.189, 6.476, 0.543], [4.104, 2.622, 8.261], [1.429, 8.561, 6.98]], "O": [[9.476, 3.943, 1.258], [8.594, 2.03, 5.66], [3.464, 0.303, 6.391], [1.098, 5.062, 4.349], [10.654, 1.423, 0.038], [2.917, 6.648, 10.15], [6.299, 4.567, 4.755], [1.198, 2.71, 6.39], [5.094, 9.521, 9.194], [4.161, 3.909, 0.948], [0.723, 10.124, 6.106], [7.825, 0.521, 7.884], [2.15, 5.238, 7.328], [3.326, 8.339, 3.728], [5.437, 1.367, 8.021], [4.205, 3.3, 6.45], [7.1, 4.595, 0.144], [5.332, 6.199, 7.168], [1.023, 6.238, 1.901], [7.125, 1.826, 2.459], [4.415, 0.662, 2.936], [6.311, 0.884, 5.21], [8.853, 9.889, 5.317], [4.541, 4.282, 8.894], [10.379, 8.169, 7.559], [6.589, 6.48, 2.292], [1.592, 10.62, 3.627], [0.816, 7.739, 5.079], [2.453, 9.157, 0.616], [10.519, 9.313, 10.626], [5.23, 1.015, 0.337], [10.023, 8.311, 2.818], [7.611, 2.097, 9.974], [7.51, 10.223, 0.491], [5.042, 8.919, 1.574], [6.986, 3.548, 7.364], [1.365, 3.592, 1.839], [2.871, 2.605, 4.152], [3.199, 8.103, 7.136], [2.567, 1.823, 8.838], [2.269, 1.107, 1.312], [9.832, 3.636, 9.177], [9.713, 0.295, 2.853], [5.794, 7.627, 4.375], [5.55, 6.651, 10.352], [8.003, 7.119, 5.842], [5.798, 8.921, 6.687], [1.539, 4.229, 10.045], [10.05, 4.952, 6.739], [3.458, 5.788, 4.996], [0.144, 6.533, 9.596], [8.001, 6.211, 8.738], [7.316, 9.877, 3.22], [10.455, 0.751, 8.051], [9.145, 5.646, 3.924], [8.124, 8.781, 8.475], [8.606, 7.585, 0.423], [1.982, 9.93, 8.524], [3.588, 6.231, 2.271], [10.383, 2.789, 3.787]], "Sn": [[1.686, 0.937, 7.243], [10.665, 9.552, 4.221], [6.037, 0.032, 1.906], [2.145, 6.725, 3.72], [10.465, 4.652, 2.828], [0.499, 4.949, 8.402], [6.917, 7.413, 7.54], [9.355, 9.954, 7.262], [1.354, 1.842, 3.031], [1.439, 0.031, 10.378], [6.466, 0.429, 9.511], [9.087, 9.371, 1.429], [2.509, 4.09, 5.575], [8.154, 1.051, 3.988], [7.234, 6.155, 4.176], [2.567, 5.153, 0.882]], "Zn": [[7.771, 2.948, 1.063], [4.309, 1.256, 4.827], [4.345, 7.39, 5.692], [9.947, 6.528, 5.646], [3.962, 2.047, 1.362], [3.064, 9.862, 2.441], [7.929, 4.208, 8.93], [9.3, 1.671, 9.23], [1.169, 7.662, 0.222], [6.684, 9.386, 5.017], [10.035, 3.259, 5.781], [3.593, 6.053, 8.367], [4.235, 8.264, 10.517]]}}, "structure_relaxed_by_dft": {"cubic_cell_side_angstrom": 10.633, "positions_angstrom": {"Ga": [[4.916, 7.436, 2.684], [5.273, 4.769, 10.383], [0.177, 3.232, 0.191], [9.301, 7.524, 9.288], [4.235, 9.702, 7.532], [5.646, 4.46, 6.441], [6.94, 1.76, 6.718], [7.183, 6.442, 0.527], [4.073, 2.589, 8.247], [1.432, 8.515, 6.97]], "O": [[9.421, 3.962, 1.247], [8.578, 2.002, 5.66], [3.436, 0.302, 6.353], [1.09, 5.042, 4.335], [10.602, 1.407, 0.063], [2.909, 6.628, 10.113], [6.281, 4.533, 4.743], [1.177, 2.706, 6.396], [5.098, 9.461, 9.166], [4.145, 3.903, 0.936], [0.713, 10.089, 6.088], [7.798, 0.518, 7.847], [2.128, 5.226, 7.281], [3.32, 8.31, 3.731], [5.393, 1.32, 7.981], [4.173, 3.247, 6.415], [7.066, 4.571, 0.133], [5.304, 6.185, 7.146], [1.014, 6.228, 1.891], [7.109, 1.82, 2.452], [4.411, 0.668, 2.921], [6.295, 0.863, 5.168], [8.834, 9.841, 5.287], [4.505, 4.265, 8.83], [10.331, 8.114, 7.525], [6.574, 6.431, 2.28], [1.614, 10.582, 3.628], [0.827, 7.709, 5.076], [2.451, 9.146, 0.614], [10.483, 9.29, 10.562], [5.204, 1.005, 0.324], [10.05, 8.292, 2.784], [7.568, 2.095, 9.927], [7.494, 10.192, 0.473], [5.034, 8.891, 1.563], [6.947, 3.524, 7.344], [1.347, 3.593, 1.836], [2.828, 2.592, 4.13], [3.203, 8.044, 7.128], [2.533, 1.773, 8.845], [2.258, 1.123, 1.3], [9.792, 3.611, 9.141], [9.725, 0.318, 2.838], [5.786, 7.614, 4.349], [5.547, 6.649, 10.277], [7.949, 7.105, 5.852], [5.782, 8.905, 6.665], [1.547, 4.193, 9.991], [9.987, 4.947, 6.728], [3.462, 5.757, 4.976], [0.158, 6.503, 9.58], [7.976, 6.197, 8.737], [7.344, 9.827, 3.17], [10.435, 0.708, 8.069], [9.115, 5.663, 3.921], [8.09, 8.769, 8.48], [8.595, 7.568, 0.453], [2.002, 9.866, 8.48], [3.575, 6.194, 2.264], [10.315, 2.785, 3.772]], "Sn": [[1.669, 0.927, 7.209], [0.026, 9.511, 4.21], [6.026, 0.032, 1.894], [2.139, 6.697, 3.712], [10.413, 4.654, 2.82], [0.493, 4.931, 8.373], [6.87, 7.403, 7.56], [9.314, 9.91, 7.241], [1.318, 1.828, 3.004], [1.45, 0.053, 10.317], [6.452, 0.409, 9.473], [9.071, 9.356, 1.425], [2.491, 4.07, 5.549], [8.152, 1.051, 3.972], [7.203, 6.131, 4.174], [2.546, 5.133, 0.866]], "Zn": [[7.732, 2.938, 1.052], [4.286, 1.264, 4.805], [4.334, 7.386, 5.654], [9.894, 6.542, 5.674], [3.961, 2.058, 1.371], [3.065, 9.831, 2.43], [7.896, 4.184, 8.898], [9.261, 1.653, 9.204], [1.167, 7.652, 0.244], [6.694, 9.34, 4.993], [9.979, 3.269, 5.769], [3.558, 6.089, 8.302], [4.216, 8.235, 10.476]]}}, "run_times": ["melt and quench on the learned potential PET-MAD-S 1.6, 6 runs (99 to 104 atoms): 9,112 to 15,511 s each on 4 vCPUs (AMD EPYC).", "r²SCAN+rVV10 relaxation in VASP, 6 runs (99 to 104 atoms): 704 to 1,272 s each on 16 vCPUs (AMD EPYC, Intel Xeon).", "r²SCAN response to a field in VASP, 4 runs (99 to 104 atoms): 1,585 to 2,720 s each on 16 vCPUs (AMD EPYC, Intel Xeon).", "r²SCAN+rVV10 force constants in VASP, 4 runs (99 to 104 atoms): 1,249 to 2,720 s each on 16 vCPUs (AMD EPYC, Intel Xeon).", "r²SCAN+rVV10 elastic constants in VASP, 6 runs (99 to 104 atoms): 2,151 to 3,221 s each on 16 vCPUs (AMD EPYC, Intel Xeon).", "HSE06 levels in VASP, 4 runs (99 to 104 atoms): 224 to 436 s each on 16 vCPUs (AMD EPYC, Intel Xeon).", "r²SCAN optical spectrum in VASP, 4 runs (99 to 104 atoms): 1,213 to 1,821 s each on 16 vCPUs (AMD EPYC, Intel Xeon)."]}